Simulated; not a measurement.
{"formula": "BaSr5O6", "space_group": "C2/m", "property": "Seebeck coefficient against doping and temperature", "of": {"carriers": "electrons"}, "method": {"name": "Boltzmann equation at a constant relaxation time, on HSE06's bands with spin–orbit coupling, as our own script fitted them to its levels and r²SCAN's", "program": "The DFT code and BoltzTraP2 26.3.1"}, "notes": ["BoltzTraP2 interpolated the bands from 578 k-points that symmetry leaves distinct, and misses further points near the edges by about 1 meV.", "Each mass is that of one parabolic band with as many electrons and the same conductivity or Seebeck coefficient.", "The values without an axis are for grains of all orientations side by side. In so low a symmetry the axes are the conductivity's principal ones, which are found anew at each doping and temperature.", "While one sign of carrier conducts, the coefficient depends on how the relaxation time changes with energy, and not on its length. The second set of values has scattering in proportion to the density of states, which in doped crystals missed measurements by more, nearly always falling short, and sometimes had the wrong sign.", "The highest power factor is sought among the dopings of 10¹⁷ to 10²¹ per cm³ that give the coefficient the carriers' own sign, and leave the Fermi level within 0.5 eV of the gap.", "Doping only moves the Fermi level in the static crystal's bands, which is crude at 10²¹ per cm³. Phonon drag and polarons are left out, and whether the crystal can be so doped or so heated isn't calculated.", "The remaining notes are on the crystal's structure and ground state.", "The gap in r²SCAN is typically 20 to 30% too narrow, by our tests."], "caution": "Some of these results are doubtful; see the notes after them.", "structure": {"cell": {"a": 6.405, "b": 11.094, "c": 6.397, "beta": 109.5}, "sites": [["Ba", "2a", 0, 0, 0], ["Sr", "2d", 0, 0.5, 0.5], ["Sr", "4g", 0, 0.3335, 0], ["Sr", "4h", 0, 0.1682, 0.5], ["O", "4i", 0.2595, 0, 0.7438], ["O", "8j", 0.2426, 0.3275, 0.7458]], "relaxed_in": "r²SCAN", "starting_structure": "a calculated one from the Alexandria database"}, "values": {"net_doping_per_cm3": [1e+18, 1e+19, 1e+20, 1e+21], "seebeck_coefficient_microvolt_per_K": {"300 K": [-515, -319, -140, -36], "600 K": [-606, -408, -217, -67], "900 K": [-658, -460, -265, -95]}, "seebeck_coefficient_with_scattering_by_density_of_states_microvolt_per_K": {"300 K": [-457, -265, -104, -25], "600 K": [-556, -359, -175, -47], "900 K": [-611, -413, -222, -67]}, "seebeck_coefficient_by_axis_microvolt_per_K": {"best conducting": {"300 K": [-512, -316, -139, -39], "600 K": [-605, -408, -217, -71], "900 K": [-658, -460, -266, -98]}, "second": {"300 K": [-512, -316, -138, -37], "600 K": [-604, -406, -215, -69], "900 K": [-654, -456, -261, -97]}, "third": {"300 K": [-522, -325, -141, -32], "600 K": [-610, -412, -220, -61], "900 K": [-661, -463, -269, -89]}}, "conductivity_over_relaxation_time_1e18_per_ohm_m_s": {"300 K": [0.054, 0.54, 5.4, 53], "600 K": [0.054, 0.54, 5.3, 52], "900 K": [0.053, 0.53, 5.3, 51]}, "conductivity_over_relaxation_time_by_axis_1e18_per_ohm_m_s": {"best conducting": {"300 K": [0.057, 0.57, 5.6, 54], "600 K": [0.055, 0.55, 5.5, 54], "900 K": [0.054, 0.54, 5.4, 53]}, "second": {"300 K": [0.056, 0.56, 5.5, 53], "600 K": [0.054, 0.54, 5.4, 53], "900 K": [0.053, 0.53, 5.2, 52]}, "third": {"300 K": [0.051, 0.51, 5.2, 52], "600 K": [0.052, 0.52, 5.2, 50], "900 K": [0.052, 0.52, 5.2, 48]}}, "fermi_level_above_the_conduction_band_bottom_eV": {"300 K": [-0.08, -0.02, 0.06, 0.3], "600 K": [-0.23, -0.11, 0.03, 0.29], "900 K": [-0.39, -0.21, -0.02, 0.28]}, "conductivity_mass_in_electron_masses": {"300 K": [0.52, 0.52, 0.52, 0.53], "600 K": [0.52, 0.52, 0.53, 0.54], "900 K": [0.53, 0.53, 0.53, 0.56]}, "seebeck_mass_in_electron_masses": {"300 K": [1.2, 1.2, 1.2, 1.2], "600 K": [1.2, 1.2, 1.2, 1.2], "900 K": [1.2, 1.2, 1.2, 1.1]}, "highest_power_factor_over_relaxation_time_1e10_W_per_m_K2_s": {"300 K": 11, "600 K": 30, "900 K": 52}, "doping_at_that_power_factor_per_cm3": {"300 K": 1e+20, "600 K": 3e+20, "900 K": 5e+20}, "seebeck_coefficient_at_that_power_factor_microvolt_per_K": {"300 K": -135, "600 K": -129, "900 K": -144}, "gap_of_these_bands_eV": 4.41}, "ground_state": {"method": "r²SCAN", "program": "dft", "energy_above_hull_meV_per_atom": 16, "magnetic_order": "none"}, "notes_on_the_results": {"notes": ["The bands are r²SCAN's, corrected by a fit to HSE06's own levels at 40 k-points. Near the edges the fit misses a point that is left out of it by about 3 meV, on average.", "The bands have a gap of 4.41 eV, against a gap of 3.42 eV in r²SCAN with spin–orbit coupling.", "Within 0.3 eV of their bottom, the conduction bands have minima at the zone-boundary point k = (0, 1, 0) (one valley) and at the zone-boundary point k = (0.5, 0.5, −0.5) (2 valleys, 0.01 eV higher). Here k is in the reciprocal axes of the conventional cell. Valleys with a barrier of under 15 meV between them count as one."], "on_the_method": {"known_error": "In our only tests with gaps over 1 eV in r²SCAN, on three oxides and TiCoSb, whose gaps reach 2.2 eV, it fell short of all 14 measured coefficients, typically by a third."}}, "run_times": {"this_property": ["r²SCAN+SOC single point with band energies, 8 runs (12 atoms, 36 k-points): from 10 s (bands at 10 k-points) to 42 s (bands at 134 k-points) on 16 vCPUs (AMD EPYC), summing to 3.3 min.", "Gaussian-process model of a hybrid's correction to the bands, 3 runs: 5 to 7 s each on 4 vCPUs, summing to 17 s.", "HSE06+SOC single point with band energies, 2 runs (12 atoms, 3×3×3 k-mesh, light settings): 86 s (bands at 12 k-points) and 1.9 min (bands at 18 k-points) on 16 vCPUs (AMD EPYC).", "BoltzTraP2, band interpolation and Boltzmann transport (12 atoms, 18 bands, 578 irreducible k-points): 8 s on 4 vCPUs (AMD EPYC).", "BoltzTraP2, band interpolation and search for valleys (12 atoms, 18 bands, 578 irreducible k-points): 4 s on 4 vCPUs (AMD EPYC).", "Together these used 1.8 vCPU-hours."]}}